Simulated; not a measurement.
{"formula": "MnGaF5", "space_group": "Immm", "property": "orbital make-up of the electronic states", "method": {"name": "r²SCAN+U (U = 1.7 eV on Mn), with Löwdin's projections of the states", "program": "our DFT code", "known_error": "In our tests on eleven compounds of Cr to Ni, VASP's U, which acts on other orbitals than our DFT code's, gave the d states 1 to 9 points more of the valence edge, in one made the lowest empty state another band's, and moved the d states' centre up by up to 0.4 eV and the anion's p down by up to 0.6 in the five where those were compared, while another choice of orbitals often changes a share by 10 to 60% of itself."}, "notes": ["Our DFT code projects the states on free atoms' orbitals, made orthogonal by Löwdin's method, and our own script averages over energy, so counts and shares are approximate.", "A shell's centre is the mean energy of the middle 80% of its filled states, over all its element's atoms, and its marks are the means around their 10% and 90% points. Its count includes its share of the bonds, so a formally empty shell has one too.", "What a shell has below the lowest energy that is counted, as in the 2s bands of N, O and F, is left out, so its count can be short.", "Energies are from the valence-band top, and states are counted down to −12 eV, or −17 for Ga 4s. A shell may have gaps between its marks, so its centre is a mean and needn't be a level. Weight in a distant band can pull a mark far out, and the centre too.", "The U lowers the filled states of the shell that it acts on and raises the empty ones, so these figures depend on its size.", "The shares of the highest filled and the lowest empty state are means over any states that are degenerate with them. Those within 0.3 eV can differ, since a flatter band nearby can outweigh that state.", "The remaining notes are on the crystal's structure and ground state.", "In our tests on five chlorides and bromides, the gap in r²SCAN with a U was up to 1.5 eV too narrow. We have tested no fluoride, whose gap may be several eV too narrow.", "r²SCAN+U can choose the wrong magnetic order, or give one to a crystal that really has none."], "caution": "Some of these results are doubtful; see the notes after them.", "values": {"filled_shells": {"Mn 3d": {"electrons_per_atom": 5.1, "centre_eV": -1.85, "lower_mark_eV": -4.7, "upper_mark_eV": -0.4}, "Ga 4s": {"electrons_per_atom": 0.4, "centre_eV": -7.9, "lower_mark_eV": -8.5, "upper_mark_eV": -5.6}, "Ga 4p": {"electrons_per_atom": 0.5, "centre_eV": -5.6, "lower_mark_eV": -7.1, "upper_mark_eV": -3.8}, "F 2p": {"electrons_per_atom": 5.6, "centre_eV": -4.1, "lower_mark_eV": -6.3, "upper_mark_eV": -2.7}}, "shares_within_0.3_eV_of_the_valence_band_top_percent": {"Mn 3d": 70, "F 2p": 25, "Ga 4s": 1, "the rest": 4}, "shares_within_0.3_eV_of_the_conduction_band_bottom_percent": {"Ga 4s": 32, "F 2p": 4, "Ga 4p": 2, "Mn 3d": 1, "the rest": 61}, "shares_of_the_highest_filled_state_percent": {"Mn 3d": 67, "F 2p": 29, "the rest": 4}, "shares_of_the_lowest_empty_state_percent": {"Ga 4s": 33, "F 2p": 2, "Mn 3d": 1, "the rest": 64}}, "structure": {"cell": {"a": 3.737, "b": 6.342, "c": 7.746}, "sites": [["Mn", "2a", 0, 0, 0], ["Ga", "2c", 0.5, 0.5, 0], ["F", "2d", 0.5, 0, 0.5], ["F", "4h", 0, 0.2992, 0.5], ["F", "4i", 0, 0, 0.2593]], "relaxed_in": "r²SCAN+U (U = 1.7 eV on Mn)", "starting_structure": "a guess, made by putting other elements into a known structure and scaling its cell"}, "ground_state": {"method": "r²SCAN+U", "program": "our DFT code", "energy_above_hull_meV_per_atom": 22, "magnetic_order": "antiferromagnetic"}, "notes_on_the_results": {"notes": ["The rest of the states lies in shells that aren't named, such as most elements' outer s, or in no orbital, as between the atoms. At the conduction-band bottom it is so large that the named shells are a poor description. Most metals' empty p shells aren't projected on, so their neighbours' counts and shares take in part of that weight.", "The remaining notes are on the crystal's structure and ground state.", "Another structure of this formula, one from Alexandria in space group C2/c, lies 12 meV per atom below the crystal."]}, "run_times": {"this_property": ["Our DFT code, r²SCAN+U single point with density of states (14 atoms, 100 k-points, 1,089-point k-mesh for the density of states, spin-polarised): 26 s on 16 vCPUs (AMD EPYC)."]}}